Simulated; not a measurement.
{"step": "Ir(CH2CCH2)* → Ir* + CH2CCH2*", "face": "Ir(211)", "about": "Part of a network of reactions for the thermal atomic layer deposition of Ir on itself. The slab was cut from the crystal at rev-vdW-DF2's lattice (a = 3.859 Å), and is 8.5 Å thick, with its lowest 50% of atoms held. It has (111) terraces three atoms wide, between (100) steps. In rev-vdW-DF2's tests of this slab with Cl, CO and an adatom, a finer k-mesh than the energies' moved an energy of adsorption by up to 0.008 eV (0.4%), a wider cell (where the site was the same) by 0.009 eV (0.5%), and more held layers by 0.02 eV (1.2%), where the percentages are of those energies' mean size.", "method": "Plane-wave PAW DFT in our DFT code. rev-vdW-DF2 made the structures and vibrations, from starts that learned potentials proposed, and r²SCAN+rVV10, optB88-vdW and RPBE are single points on those structures. optB88-vdW is close kin to rev-vdW-DF2, so their agreement shows little, and RPBE has no dispersion, so it binds large fragments too weakly. A star marks what is adsorbed. Each fragment is alone in its cell on a clean face, where a film that grows is crowded and rough. Energies are electronic, with no zero-point energy unless they say so. The slab is Ir72, with its lowest 36 atoms held, in a cell of 1.09 nm² by 25 Å, with a dipole correction. Its k-mesh is 2×2 shifted for structures and 3×3 shifted for energies, which are extrapolated from a Gaussian smearing of 0.2 eV. Each energy had a search for lower electronic states. rev-vdW-DF2's also tested for a magnet, and the other methods have spin only where it found one. Wavenumbers are with the slab held still, so by the reduced mass the stretch of a bond to one of its atoms is too low, by up to about half where that atom is much the lighter. Reactants and products are each at their lowest found, and apart, from runs that aren't among those timed here. Atoms count as bonded within 1.22 times the sum of their covalent radii plus 0.1 Å, and hollows of different stacking aren't told apart.", "search": "The learned potential PET-MAD began 32 scans, and refined the lowest, which it also tried at 24 other places. Another learned potential climbed from 32 copies of the lowest tops. DFT tried 4 of the lowest paths, and a lower one may exist. Moves between sites and conformers are taken to be faster than the step. One calculator jumped between all these structures, which is the likely cause of any warning on its trajectory's energy.", "known_errors": ["Against 15 barriers of small molecules on Ru, Rh, Ir and NiAl, derived from measurements (three are those of functionals that match molecular beams, one of them RPBE), the mean absolute error was 0.41 eV (46% of the mean size) in rev-vdW-DF2, 0.50 (55%) in r²SCAN+rVV10, 0.35 (39%) in optB88-vdW and 0.16 (18%) in RPBE. On average rev-vdW-DF2 put the 7 from the gas 0.56 eV (77%) too low, the 5 splittings on the surface 0.29 eV (31%) too low and the 3 recombinations 0.28 eV (22%) too high. In rev-vdW-DF2, 29 differences between them of over 0.2 eV (0.87 on average) were 58% off, and 86% had the right sign. So rev-vdW-DF2 missed our pass mark (0.2 eV and 25%, with differences under 50% off and 85% right in sign). RPBE met it. Trends between faces are barely tested. No measured case had a halogen, a precursor or a large ligand, or was on Mo or a silicide.", "In all 26 whole reactions that were checked against tabulated enthalpies (of metal halides, carbonyls and RuO₄), all four methods put the way from the gaseous precursor to the film too far uphill, by a mean 1.6 to 1.9 eV a molecule (47% to 57% of the mean size). Their spread doesn't show this error, and how it's shared among the steps is unknown.", "A random 162 steps were searched again on PET-MAD alone, about three times as hard and from another seed. In rev-vdW-DF2 its top was over 0.1 eV lower (about 14% of a typical barrier) in 24, and that much higher in 11. Only 10 of the lower ones were converged saddles that lead to the products, and those were at most 0.5 eV lower.", "As a test of the program alone, VASP made r²SCAN+rVV10 single points on the same structures for 1099 steps of smaller fragments without spin. Its barriers differed from our DFT code's by a mean 0.004 eV (0.6% of their mean size), and by at most 0.03."], "outcome": "The top is a saddle that was converged on DFT's forces, with a negative curvature along its mode. DFT relaxations from its two sides gave the structures before and after it. Those could stop at 0.05 eV/Å, so either may be a shelf and no true minimum.", "top_above_the_reactants_eV": {"rev-vdW-DF2": 0.86, "r²SCAN+rVV10": 0.91, "optB88-vdW": 0.84, "RPBE": 0.89, "range": "0.07 eV, 8% of their mean size (0.07 eV without RPBE)"}, "reaction_energy_eV": {"rev-vdW-DF2": 0.11, "r²SCAN+rVV10": 0.12, "optB88-vdW": 0.09, "RPBE": 0.11, "range": "0.03 eV, 28% of their mean size (0.03 eV without RPBE)", "signs": "agree"}, "rates": {"about": "By transition-state theory, at kT/h over the highest in free energy of the top and the two sides, with no tunnelling, diffusion or count of equivalent paths. Where two fragments meet, a constant is per site, and is to be multiplied by both coverages. The adsorbate's atoms vibrate harmonically on a rigid slab, with imaginary modes and those under 50 cm⁻¹ raised to that, which understates the entropy of what is loosely bound.", "°C": [200, 300, 400], "forward": {"rev-vdW-DF2_zero_point_change_to_the_top_eV": 0.0, "rev-vdW-DF2_prefactor_over_the_top_at_300_°C_per_s": "6.5e+12", "log10_rate_constant_per_s": {"rev-vdW-DF2": [3.6, 5.3, 6.4], "r²SCAN+rVV10": [3.1, 4.8, 6.1], "optB88-vdW": [3.9, 5.5, 6.6], "RPBE": [3.4, 5.0, 6.2], "range": [0.8, 0.7, 0.5], "range_without_RPBE": [0.8, 0.7, 0.5]}}, "backward": {"rev-vdW-DF2_zero_point_change_to_the_top_eV": -0.04, "rev-vdW-DF2_prefactor_over_the_top_at_300_°C_per_s": "1.1e+13", "log10_rate_constant_per_s": {"rev-vdW-DF2": [5.4, 6.8, 7.7], "r²SCAN+rVV10": [5.0, 6.4, 7.4], "optB88-vdW": [5.4, 6.8, 7.7], "RPBE": [5.1, 6.6, 7.6], "range": [0.4, 0.4, 0.3], "range_without_RPBE": [0.4, 0.4, 0.3]}}}, "in_rev-vdW-DF2": {"apart": {"Ir(CH2CCH2)*": "Ir to 5 Ir; C to 1 Ir (×2)", "Ir*": "Ir to 5 Ir", "CH2CCH2*": "C to 1 Ir (×2); C to 2 Ir"}, "along_the_path": {"before": {"eV_against_the_top_on_the_structures_mesh": -0.52, "parting_Ir1–C5_Å": 2.09, "bonded": "Ir to 5 Ir; C to 1 Ir (×3)"}, "top": {"eV_against_the_top_on_the_structures_mesh": 0.0, "parting_Ir1–C5_Å": 2.74, "bonded": "Ir to 5 Ir; C to 1 Ir (×3)"}, "after": {"eV_against_the_top_on_the_structures_mesh": -0.54, "parting_Ir1–C5_Å": 3.62, "bonded": "Ir to 5 Ir; C to 1 Ir (×2); C to 2 Ir"}}, "at_the_top": {"bonds_to_the_slab_Å": {"Ir1–Ir(s)": [2.54, 2.61, 2.63, 2.65, 2.7], "C2–Ir(s)": [2.19], "C5–Ir(s)": [2.01], "C6–Ir(s)": [2.18]}, "own_bonds_Å": {"C2–H3": 1.1, "C2–H4": 1.1, "C2–C5": 1.43, "C5–C6": 1.42, "C6–H7": 1.1, "C6–H8": 1.09}, "bader_charge_e": -0.2, "bader_charges_e": {"Ir1": -0.03, "C2": -0.1, "H3": 0.07, "H4": 0.05, "C5": -0.22, "C6": -0.08, "H7": 0.05, "H8": 0.06}, "work_function_eV": {"clean": 5.53, "with_it": 4.93}, "d_band_centre_of_the_bonded_atoms_when_clean_eV": -2.07, "largest_move_of_a_slab_atom_Å": 0.11, "wavenumbers_cm-1": "243i 97 108 124 145 203 240 375 390 530 662 712 890 909 930 965 1045 1344 1396 1430 2951 2995 3025 3092", "structure_Å": "Ir1 0.00 0.00 0.76; C2 2.09 -2.88 1.79; H3 2.85 -2.18 1.41; H4 2.41 -3.40 2.71; C5 0.73 -2.46 1.74; C6 -0.50 -2.99 2.22; H7 -0.57 -4.06 2.47; H8 -1.21 -2.35 2.75; Ir(s) -1.06 1.08 -1.36; Ir(s) 1.11 -0.70 -1.41; Ir(s) 1.40 1.86 -0.62; Ir(s) -0.44 -2.51 0.10; Ir(s) -2.45 -0.71 0.03; Ir(s) 1.77 -4.19 0.07"}}, "run_times": ["a search for a fragment's poses with the learned potential PET-MAD (80 atoms): 928 s on 16 vCPUs (Intel Xeon).", "a search for a step's saddles with the learned potential PET-MAD (80 atoms): 1,701 s on 16 vCPUs (Intel Xeon).", "rev-vdW-DF2 search for a saddle and its ends in our DFT code, with the learned potential PET-MAD choosing the steps, 2 runs (80 atoms): 1,133 to 1,812 s each on 16 vCPUs (AMD EPYC, Intel Xeon).", "rev-vdW-DF2 relaxation of a slab in our DFT code (72 atoms): 37 s on 16 vCPUs (AMD EPYC).", "rev-vdW-DF2 single point on a slab in our DFT code, with a search for lower electronic states, 3 runs (72 to 80 atoms): 23 to 566 s each on 16 vCPUs (AMD EPYC, Intel Xeon).", "r²SCAN+rVV10 single point on a slab in our DFT code, with a search for lower electronic states, 2 runs (72 to 80 atoms): 120 to 466 s each on 16 vCPUs (AMD EPYC, Intel Xeon).", "optB88-vdW single point on a slab in our DFT code, with a search for lower electronic states, 2 runs (72 to 80 atoms): 48 to 79 s each on 16 vCPUs (AMD EPYC).", "RPBE single point on a slab in our DFT code, with a search for lower electronic states, 2 runs (72 to 80 atoms): 37 to 65 s each on 16 vCPUs (AMD EPYC).", "searches for saddles and their ends with a learned potential, and not DFT (80 atoms): 29 s on one shared H100.", "rev-vdW-DF2 force constants of an adsorbate by finite differences in our DFT code, 2 runs (80 atoms): 478 to 700 s each on 16 vCPUs (AMD EPYC, Intel Xeon)."]}